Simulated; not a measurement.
{"subject": "A step of wet etching: the Ge–Si bond of Ge(SiH₃)₃–SiH₃, attacked in water by HF₂⁻ with NH₄⁺, with 3 further water molecules", "context": "The cluster is a free molecule that stands for one site of SiGe, with no lattice to hold it. The etchant is met in buffered HF. Clusters and etchants are crossed systematically, so this needn't be a workable etch, and one step's rate isn't a film's etch rate.", "cluster_smiles": "[SiH3][Ge:1]([SiH3])([SiH3])[SiH3:2]", "etchant_smiles": "[F-:3].F.[NH4+]", "numbered_atoms": "1 is the centre, 2 leaves it, and 3 or an atom like it attacks. Protons on N, O, S and halogens are free to move, so the names are of the starting forms.", "total_charge": 0, "method": {"search": "A learned potential (OrbMol-v2), with a correction for the solvent that we fitted to DFT, searched at random for the complexes, intermediates and saddles, with protons passing directly or by way of the other molecules. It kept only paths on which the named etchant breaks the named bond, though a water may bind the centre too, and which leave the cluster's other bonds whole. So an attack by another of the molecules, on another bond or on a capping group may be faster. Most of that search ran on a quicker network that we taught to copy the potential, which then refined the lowest. All structures are closed shells, so no path by way of radicals, or of the solid's own electrons and holes, was searched.", "structures_and_vibrations": "B3LYP-D4 in PySCF, in a C-PCM continuum of water with SMD's radii (but at least 2 Å for metals), then converged the lowest candidates, followed each saddle downhill to both its ends by relaxations in short steps, and gave the vibrations, by differences of its forces. Its basis is def2-SVP on H to F, and def2-TZVP on heavier atoms without the main groups' f functions, with diffuse functions on N, chalcogens and halogens. Every structure, vibration and energy here is from DFT or beyond. ", "energies": "Final energies are single points by PySCF, in the def2-TZVPD basis with density fitting, in SMD's continuum of water at 25 °C, with SMD18's radii for Br and I and at least 2 Å for each metal. Elements past Kr have def2's scalar-relativistic core potentials, and there is no other relativity, no spin–orbit coupling and no counterpoise correction. The second continuum is C-PCM, with 1.2 times the van der Waals radii (1.32 Å for H, and at least 2.4 Å for metals) and no surface tensions. The values in a vacuum are on the same structures. There most ions with two or more negative charges don't bind their last electrons, which only the basis holds in. CCSD(T) is a composite estimate of its basis limit in a vacuum, with ωB97M-V's solvation energy added: Hartree–Fock in quadruple zeta, MP2's correlation extrapolated from triple and quadruple zeta (both by PySCF), and Psi4's DLPNO-CCSD(T) less its local MP2 in triple zeta, with its normal cut-offs, but for a tight one on pairs and looser ones on triples. The bases are jun-cc-pV(n+d)Z for H, B to F and Al to Cl, cc-pwCVnZ for the d block, and aug-cc-pwCVnZ less its highest diffuse shell for the heavier p block, with core potentials from Cu on. The d block's outer cores and the heavier p block's d shells are correlated, and other cores are frozen. On 14 small reactions of ours, the local approximation was 0.014 eV (0.6% of their mean size) from canonical CCSD(T) on average, and at most 0.04 eV (3%), and bound every complex a little too weakly.", "charges_and_bond_orders": "Charges, Wiberg's bond orders (both in intrinsic atomic orbitals) and frontier levels are ωB97M-V's in SMD. Atoms are numbered by their lines in that point's own structure, and angles are in degrees.", "free_energies": "A free energy adds to each method's energy the zero-point and thermal terms of a rigid rotor and harmonic oscillator, with Grimme's free-rotor entropy for soft modes, at 1 mol/L. Each state is the lowest arrangement that was found for it, with no symmetry number or entropy of conformers, so values are for one bond. Changes of conformer and of hydrogen bonds, the moves of protons away from an intermediate's centre or within the reactants' and products' complexes, and a metal's uptake of water are all taken to be fast.", "barriers_and_rates": "The barrier is the largest rise in free energy along the path, from the separate reactants, their complex, or any intermediate that is reached before that rise's top. B3LYP-D4, with estimated thermal terms, judges which minima off the path are so reached. But where such a minimum seemed deep enough to raise the barrier, and its way in lay within about 30 kJ/mol of that top, ωB97M-V at 25 °C settles it for all methods. Every method's barrier is along the path that is lowest by ωB97M-V, which needn't be its own lowest. Rates are Eyring's, with no tunnelling or recrossing. The continuum is that of pure water at 25 °C at every temperature, which is a rough stand-in for a hot or concentrated bath, and its own entropy is counted in the energy. Bringing molecules together costs a gas's entropy here, so a barrier from the separate reactants probably grows too fast with temperature, by roughly 15 kJ/mol in 100 K, and these rates give no reliable activation energy."}, "known_errors": "These calculations missed their check against measurements, in every method. On 31 measured rates of molecules in water, ωB97M-V's barriers are 13 kJ/mol (17%) off on average, which is over a hundredfold in rate. It orders 49 of 53 clearly different pairs of molecules' rates rightly, but its differences are about as far off as the measured ones are large. Against 19 etch rates of Si, Ge and their compounds, each taken as one site's barrier, it's 27 kJ/mol (30%) off, and orders only 16 of 21 clear pairs rightly, so it doesn't predict selectivities. Its 22 activation energies are 30 kJ/mol (51%) too low on average. No molecule tested an oxidation, fluoride's attack on Si, or any bond of Si or Ge but Si–O, and nothing tested HfO₂, ZrO₂, a low-k film or any III–V compound but AlN. For bonds of Ge, ωB97M-V rightly makes SiGe slower than Si in TMAH, but with a barrier 40 kJ/mol (46%) too high. That of Ge in H₂O₂ is 57 (83%) too high, which wrongly makes it slower than Si there, though it really etches far faster. In our own tests, three new searches in place of the one, with an earlier and less thorough way of following them up, moved 102 barriers by 4 kJ/mol (6%) on average, 13 of them by over 10, and by at most 26. Converging and vibrating the structures again in a triple-zeta basis on every atom moved 21 smaller cases' barriers by 1.2 kJ/mol (1.4%) on average, and by at most 4. The forces leave out the grid's response. Adding it, on a finer grid, moved 34 structures' free energies by 0.3 kJ/mol on average (0.4% of a typical barrier), and by at most 3.", "separate_reactants": {"about": "The zero of every level is the cluster alone at 1 mol/L, and the etchant together with its waters at 1 mol/L, each in the continuum. That leaves out the coming together of HF₂⁻ and NH₄⁺ from a dilute bath, whose free energy is +11 kJ/mol by ωB97M-V at 1 mol/L, from three waters round each.", "cluster": {"centre": "Ge2", "centre's_charge": -0.31, "centre's_neighbours": [{"atoms": "Ge2–Si5", "group": "SiH₃, which leaves", "length_ang": 2.39, "bond_order": 0.98, "charge": 0.46}, {"atoms": "Ge2–Si1", "group": "SiH₃", "length_ang": 2.391, "bond_order": 0.98, "charge": 0.46, "angle_from_the_leaving_atom": 109}, {"atoms": "Ge2–Si3", "group": "SiH₃", "length_ang": 2.39, "bond_order": 0.98, "charge": 0.46, "angle_from_the_leaving_atom": 110}, {"atoms": "Ge2–Si4", "group": "SiH₃", "length_ang": 2.39, "bond_order": 0.98, "charge": 0.46, "angle_from_the_leaving_atom": 110}], "highest_filled_eV": -9.599, "lowest_empty_eV": 0.896}, "etchant_with_its_waters": {"molecules": "HF₂⁻ + NH₄⁺ + 3 H₂O", "highest_filled_eV": -11.541}}, "mechanism": "direct: no adduct of the new group was found to lie on the path", "lowest_path_found": [{"point": "the reactants' complex", "molecules": "GeSi₄H₁₂ + HF₂⁻ + NH₄⁺ + 3 H₂O", "free_energy_at_25_C_kJ_per_mol": {"ωB97M-V": 29.1, "PBE0-D3(BJ)": 27.2, "r²SCAN-D4": 29.5, "LC-ωPBE-D3(BJ)": 27.0, "ωB97M-V in C-PCM": 38.6}, "energy_without_thermal_terms_by_ωB97M-V_kJ_per_mol": -24.9, "centre": "Ge2", "centre's_charge": -0.31, "centre's_neighbours": [{"atoms": "Ge2–Si5", "group": "SiH₃, which leaves", "length_ang": 2.39, "bond_order": 0.98, "charge": 0.45}, {"atoms": "Ge2–Si1", "group": "SiH₃", "length_ang": 2.393, "bond_order": 0.98, "charge": 0.46, "angle_from_the_leaving_atom": 108}, {"atoms": "Ge2–Si3", "group": "SiH₃", "length_ang": 2.391, "bond_order": 0.98, "charge": 0.45, "angle_from_the_leaving_atom": 112}, {"atoms": "Ge2–Si4", "group": "SiH₃", "length_ang": 2.391, "bond_order": 0.99, "charge": 0.46, "angle_from_the_leaving_atom": 110}]}, {"point": "saddle 1", "what": "Between the two ends of its descents, Ge2–F6 forms, Si3–F7 forms, Ge2–Si5 breaks and H24 moves from F7 to Si5.", "unstable_mode_per_cm": "423i", "that_mode_mostly_changes": ["F7–H24", "Si5–H24"], "free_energy_at_25_C_kJ_per_mol": {"ωB97M-V": 183.2, "PBE0-D3(BJ)": 191.2, "r²SCAN-D4": 182.4, "LC-ωPBE-D3(BJ)": 196.4, "ωB97M-V in C-PCM": 191.5}, "energy_without_thermal_terms_by_ωB97M-V_kJ_per_mol": 134.1, "centre": "Ge2", "centre's_charge": 0.25, "centre's_neighbours": [{"atoms": "Ge2–Si5", "group": "SiH₃, which leaves", "length_ang": 3.276, "bond_order": 0.17, "charge": 0.0}, {"atoms": "Ge2–Si1", "group": "SiH₃", "length_ang": 2.41, "bond_order": 0.96, "charge": 0.44, "angle_from_the_leaving_atom": 80}, {"atoms": "Ge2–Si3", "group": "SiH₃", "length_ang": 2.402, "bond_order": 0.96, "charge": 0.47, "angle_from_the_leaving_atom": 92}, {"atoms": "Ge2–Si4", "group": "SiH₃", "length_ang": 2.406, "bond_order": 0.96, "charge": 0.45, "angle_from_the_leaving_atom": 81}, {"atoms": "Ge2–F6", "group": "F", "length_ang": 1.943, "bond_order": 0.43, "charge": -0.6, "hydrogen_bonds_accepted": 2, "angle_from_the_leaving_atom": 174}], "other_changing_bonds": [{"atoms": "Si3–F7", "length_ang": 3.039, "bond_order": 0}, {"atoms": "Si5–H24", "length_ang": 1.894, "bond_order": 0.47}, {"atoms": "F7–H24", "length_ang": 1.129, "bond_order": 0.41}]}, {"point": "the products' complex", "molecules": "GeSi₃H₉F₂⁻ + SiH₄ + NH₄⁺ + 3 H₂O", "free_energy_at_25_C_kJ_per_mol": {"ωB97M-V": 32.0, "PBE0-D3(BJ)": 61.6, "r²SCAN-D4": 46.2, "LC-ωPBE-D3(BJ)": 45.0, "ωB97M-V in C-PCM": 43.3}, "energy_without_thermal_terms_by_ωB97M-V_kJ_per_mol": -17.0, "centre": "Ge2", "centre's_charge": 0.38, "centre's_neighbours": [{"atoms": "Ge2–Si5", "group": "SiH₄, which leaves", "length_ang": 4.156, "bond_order": 0, "charge": 0.58}, {"atoms": "Ge2–Si1", "group": "SiH₃", "length_ang": 2.391, "bond_order": 0.97, "charge": 0.44}, {"atoms": "Ge2–Si3", "group": "SiH₃", "length_ang": 2.391, "bond_order": 0.97, "charge": 0.43}, {"atoms": "Ge2–Si4", "group": "SiH₃", "length_ang": 2.395, "bond_order": 0.97, "charge": 0.44}, {"atoms": "Ge2–F6", "group": "F", "length_ang": 1.88, "bond_order": 0.49, "charge": -0.64, "hydrogen_bonds_accepted": 0}, {"atoms": "Ge2–F7", "group": "F", "length_ang": 2.44, "bond_order": 0.13, "charge": -0.64, "hydrogen_bonds_accepted": 3}]}], "barrier": {"at_25_C_kJ_per_mol": {"ωB97M-V": 183.2, "PBE0-D3(BJ)": 191.2, "r²SCAN-D4": 182.4, "LC-ωPBE-D3(BJ)": 196.4, "ωB97M-V in C-PCM": 191.5}, "range_over_the_methods_kJ_per_mol": 14.0, "that_range_as_percent_of_ωB97M-V's_barrier": 8, "by_ωB97M-V_it_runs": "from the separate reactants to saddle 1", "its_parts_by_ωB97M-V_kJ_per_mol": {"energy_in_a_vacuum": 143.2, "the_continuum": -9.0, "zero_point_energy": -4.7, "thermal_enthalpy": 2.0, "minus_T_times_entropy": 51.8}, "the_same_rise_by_the_structures'_B3LYP-D4_kJ_per_mol": 194.6}, "rates": [{"celsius": 25, "barrier_by_ωB97M-V_kJ_per_mol": 183.2, "log10_of_the_rate_per_second_with_1_mol_per_L_of_etchant_with_its_parts_together": {"ωB97M-V": -19.3, "PBE0-D3(BJ)": -20.7, "r²SCAN-D4": -19.2, "LC-ωPBE-D3(BJ)": -21.6, "ωB97M-V in C-PCM": -20.8}}, {"celsius": 80, "barrier_by_ωB97M-V_kJ_per_mol": 192.5, "log10_of_the_rate_per_second_with_1_mol_per_L_of_etchant_with_its_parts_together": {"ωB97M-V": -15.6, "PBE0-D3(BJ)": -16.8, "r²SCAN-D4": -15.5, "LC-ωPBE-D3(BJ)": -17.6, "ωB97M-V in C-PCM": -16.8}}], "net_reaction": {"about": "That bond's reaction with the neutral reagent, between separate molecules in the continuum with no explicit water, each at 1 mol/L but for water, which is pure. Against eight measured equilibria, ωB97M-V's net reactions are 28 kJ/mol (109%) too favourable for the four in which HF replaces a borate's OH, and 6 (47%) off on average for the rest. Against the NBS tables (Wagman et al., J. Phys. Chem. Ref. Data 11, Suppl. 2, 1982), ωB97M-V in SMD hydrates a lone HF 14 kJ/mol (43%) too weakly, and a water 4 kJ/mol (16%) too strongly, which by itself makes the side with HF too high.", "smiles": "F + [SiH3][Ge]([SiH3])([SiH3])[SiH3] >> [F][Ge]([SiH3])([SiH3])[SiH3] + [SiH4]", "free_energy_at_25_C_kJ_per_mol": {"ωB97M-V": -15.7, "PBE0-D3(BJ)": 3.3, "r²SCAN-D4": -11.9, "LC-ωPBE-D3(BJ)": -2.5, "CCSD(T)": -1.6, "ωB97M-V in C-PCM": -15.0}, "energy_without_thermal_terms_by_ωB97M-V_kJ_per_mol": -3.6}, "other_saddles_or_held_points": {"about": "These are the structures' own B3LYP-D4 energies, with no thermal terms, above the reactants' complex. None is on the paths above.", "list": [{"between": ["the products' complex", "an intermediate with the bond broken and a new group on the centre"], "is_a_saddle": true, "energy_kJ_per_mol": 171.6, "changing_bonds_ang": ["Si–H 1.92", "F–H 1.15", "O–H 1.21", "O–H 1.17"]}, {"between": ["the reactants' complex", "an intermediate with the bond broken and a new group on the centre"], "is_a_saddle": false, "energy_kJ_per_mol": 181.7, "changing_bonds_ang": ["Ge–Si 4.71"]}]}, "starts_in_the_search": 9661, "series": ["Ge–SiH₃, with H or SiH₃ on the centre, in which what changes is the number of SiH₃ groups on the centre", "Ge–SiH₃, with OH or SiH₃ on the centre, in which what changes is the number of SiH₃ groups on the centre", "Ge–SiH₃, with F or SiH₃ on the centre, in which what changes is the number of SiH₃ groups on the centre", "Ge–SiH₃, with SiH₃ or OSiH₃ on the centre, in which what changes is the number of OSiH₃ groups on the centre", "Ge(SiH₃)₃–SiH₃ with each etchant"], "structures_ang": {"the separate cluster": ["Si 1.268 1.819 0.888", "Ge 0.002 -0.004 -0.002", "Si 0.537 -2.006 1.189", "Si -2.330 0.462 0.237", "Si 0.527 -0.278 -2.317", "H 2.724 1.554 0.752", "H 0.945 3.075 0.163", "H 0.954 2.010 2.329", "H 1.985 -2.316 1.057", "H 0.217 -1.847 2.632", "H -0.244 -3.152 0.654", "H -2.687 1.705 -0.496", "H -3.142 -0.658 -0.306", "H -2.676 0.644 1.672", "H -0.240 -1.415 -2.892", "H 1.978 -0.551 -2.487", "H 0.184 0.956 -3.072"], "the reactants' complex": ["Si 2.877 -1.209 -3.148", "Ge 1.926 -0.357 -1.124", "Si 0.041 -1.708 -0.541", "Si 3.580 -0.486 0.597", "Si 1.308 1.925 -1.478", "F -3.645 -0.265 1.861", "F -3.958 -1.008 -0.300", "N -1.990 1.786 1.045", "O -2.496 0.904 -1.624", "O -1.588 -1.049 3.380", "O 0.180 0.938 2.664", "H 3.281 -2.630 -2.975", "H 4.078 -0.421 -3.531", "H 1.888 -1.131 -4.255", "H 0.511 -3.037 -0.070", "H -0.759 -1.076 0.533", "H -0.825 -1.910 -1.732", "H 4.751 0.367 0.263", "H 3.018 -0.019 1.894", "H 4.042 -1.888 0.768", "H 0.328 2.029 -2.590", "H 0.704 2.508 -0.254", "H 2.513 2.719 -1.836", "H -3.823 -0.688 0.704", "H -2.710 1.157 1.459", "H -1.079 1.577 1.508", "H -1.954 1.581 0.027", "H -2.243 2.768 1.195", "H -3.013 0.143 -1.280", "H -1.886 0.528 -2.275", "H -1.311 -1.936 3.104", "H -2.366 -0.834 2.808", "H -0.358 0.157 2.945", "H 0.979 0.566 2.260"], "saddle 1": ["Si -3.250 -0.004 -0.961", "Ge -1.050 0.361 -0.047", "Si -0.675 2.636 0.624", "Si 0.066 -1.671 0.600", "Si -2.709 -0.290 2.701", "F -0.118 0.578 -1.738", "F 0.010 0.931 3.045", "N 2.658 0.806 -1.036", "O 2.423 0.599 1.792", "O 0.665 -1.555 -3.244", "O 3.298 -1.573 -2.436", "H -3.522 -1.456 -1.101", "H -3.285 0.629 -2.306", "H -4.295 0.617 -0.111", "H 0.743 2.881 0.979", "H -1.577 3.052 1.720", "H -0.999 3.442 -0.585", "H 1.303 -1.825 -0.206", "H 0.398 -1.744 2.038", "H -0.862 -2.780 0.261", "H -2.744 -0.981 4.040", "H -3.855 0.680 2.783", "H -3.247 -1.363 1.792", "H -0.976 0.474 2.738", "H 3.039 -0.071 -1.460", "H 2.598 0.721 0.004", "H 1.706 0.942 -1.414", "H 3.249 1.605 -1.287", "H 1.559 0.702 2.250", "H 2.812 -0.205 2.165", "H 0.319 -0.766 -2.773", "H 0.522 -1.373 -4.185", "H 3.426 -2.352 -1.873", "H 2.370 -1.650 -2.770"], "the products' complex": ["Si -1.628 1.704 -0.971", "Ge -1.047 0.248 0.835", "Si 0.900 0.822 2.098", "Si -1.490 -2.085 0.525", "Si -2.134 3.792 2.713", "F -2.393 0.672 2.077", "F 0.713 -0.263 -0.776", "N 2.406 -2.255 -0.243", "O 1.284 -3.875 -2.272", "O 2.354 1.625 -1.670", "O 0.123 -1.511 -3.033", "H -1.830 0.923 -2.217", "H -0.540 2.691 -1.195", "H -2.882 2.443 -0.669", "H 0.531 1.189 3.490", "H 1.597 1.974 1.473", "H 1.836 -0.331 2.149", "H -2.609 -2.519 1.403", "H -0.287 -2.887 0.867", "H -1.859 -2.362 -0.886", "H -1.964 3.047 3.981", "H -1.079 3.405 1.746", "H -2.003 5.247 2.990", "H -3.474 3.536 2.136", "H 2.086 -2.989 -0.916", "H 1.798 -1.407 -0.388", "H 3.389 -2.022 -0.419", "H 2.309 -2.594 0.719", "H 1.727 0.944 -1.325", "H 0.808 -3.079 -2.621", "H 0.585 -4.472 -1.964", "H 1.839 2.445 -1.673", "H 0.326 -0.982 -2.220", "H 0.608 -1.073 -3.748"]}, "run_times": ["search by a learned potential (OrbMol-v2) plus a model of solvation (34 atoms): 747 s on 32 vCPUs (AMD EPYC).", "convergence of saddles, with the descents to their ends, by B3LYP-D4 in C-PCM water, in PySCF, 3 runs (34 atoms): 1,217 to 1,900 s each on 16 vCPUs (AMD EPYC, Intel Xeon).", "relaxation of the lowest candidates by B3LYP-D4 in C-PCM water, in PySCF, 2 runs (34 atoms): 562 to 702 s each on 16 vCPUs (AMD EPYC, Intel Xeon).", "vibrations by B3LYP-D4 in C-PCM water, in PySCF, 3 runs (34 atoms): 913 to 1,662 s each on 32 vCPUs (AMD EPYC, Intel Xeon).", "def2-TZVPD single points in PySCF, in four functionals in SMD water, and in ωB97M-V also in C-PCM and a vacuum, 5 runs (34 atoms): 821 to 1,136 s each on 8 vCPUs (AMD EPYC, Intel Xeon).", "search by a learned potential (OrbMol-v2) plus a model of solvation, 3 runs (14 to 17 atoms): 89 to 483 s each on 16 vCPUs (AMD EPYC).", "relaxation of the lowest candidates by B3LYP-D4 in C-PCM water, in PySCF (17 atoms): 152 s on 8 vCPUs (AMD EPYC).", "vibrations by B3LYP-D4 in C-PCM water, in PySCF, 3 runs (14 to 17 atoms): 138 to 336 s each on 16 vCPUs (AMD EPYC).", "relaxation of the lowest candidates by B3LYP-D4 in C-PCM water, in PySCF, 4 runs (2 to 17 atoms): 12 to 150 s each on 4 vCPUs (AMD EPYC).", "search by a learned potential (OrbMol-v2) plus a model of solvation, 2 runs (2 to 5 atoms): 11 to 16 s each on 4 vCPUs (AMD EPYC).", "vibrations by B3LYP-D4 in C-PCM water, in PySCF, 2 runs (2 to 5 atoms): 7 to 13 s each on 4 vCPUs (AMD EPYC).", "def2-TZVPD single points in PySCF, in four functionals in SMD water, and in ωB97M-V also in C-PCM and a vacuum, 5 runs (2 to 17 atoms): 11 to 193 s each on 4 vCPUs (AMD EPYC)."]}